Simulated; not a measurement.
{"formula": "ZnS", "space_group": "F-43m", "property": "phonon-limited carrier mobility", "of": {"carriers": "holes"}, "method": {"name": "Iterated Boltzmann equation with all phonons and electron–phonon matrix elements in PBEsol at the structure given, dipoles and quadrupoles included, on bands that our own script fitted to HSE06's, with spin–orbit coupling in the bands but not in the permittivities", "program": "ABINIT 10.8.3, and our DFT code for HSE06's bands", "known_error": "It leaves out defects, dopants and two-phonon scattering, and in our tests on ten mobilities it gave 0.7 to 3.2 times the measured value, and typically 1.7 times."}, "notes": ["The remaining notes are on the crystal's structure and ground state.", "The gap in r²SCAN is typically 20 to 30% too narrow, by our tests."], "caution": "Some of these results are doubtful; see the notes after them.", "structure": {"cell": {"a": 5.39}, "sites": [["Zn", "4a", 0, 0, 0], ["S", "4c", 0.25, 0.25, 0.25]], "relaxed_in": "r²SCAN", "starting_structure": "a measured one from the Crystallography Open Database"}, "values": {"drift_mobility_300K_cm2_per_V_s": 48, "weighted_mobility_300K_cm2_per_V_s": 85, "diffusion_coefficient_300K_cm2_per_s": 1.2, "momentum_relaxation_time_300K_fs": 24, "acoustic_branches_share_of_resistance_to_nearest_5_percent": 10, "conductivity_mass_300K_in_electron_masses": 0.88, "density_of_states_mass_of_all_valleys_300K_in_electron_masses": 1.5, "effective_density_of_states_300K_1e19_per_cm3": 4.5, "modelled_seebeck_coefficient_at_1e18_per_cm3_300K_microvolt_per_K": 510, "modelled_highest_power_factor_300K_microwatt_per_cm_K2": 12, "electronic_permittivity": 5.2, "static_permittivity": 8.4, "highest_phonon_energy_meV": 42}, "measured": ["The measured static permittivity is 8.37, at 300 K (quoted by Li, Journal of Physical and Chemical Reference Data, 1984).", "The measured electronic permittivity is 5.13 (quoted by Faghaninia et al., Physical Chemistry Chemical Physics, 2016).", "A static permittivity can change greatly with temperature where a phonon is soft."], "ground_state": {"method": "r²SCAN", "program": "our DFT code", "energy_above_hull_meV_per_atom": 0, "magnetic_order": "none"}, "notes_on_the_results": {"notes": ["The power factor isn't converged with the carriers' mesh of wavevectors.", "The holes lie in one valley at Γ. The band nearest the gap holds 86% of the holes, and the next bands hold the rest.", "The permittivities are PBEsol's, with its gap widened by 1.36 eV, as much as HSE06 widens it between PBEsol's edges. 1/ε∞ − 1/ε₀, together with the polar phonons' energy, sets how strongly those of long wavelength scatter. At shorter wavelengths the scattering keeps more of PBEsol's own screening.", "The Seebeck coefficient and the power factor are from a model with these carriers alone, in which the conductivity is a power of the energy, fitted to the Boltzmann equation's solution. The power factor is the highest within the doping that the model covers, at about 7 × 10¹⁹ per cm³. The model leaves out scattering by dopants, screening by their carriers, and phonon drag. In our tests on 19 samples of seven crystals, within the doping that it covers, it gave 0.3 to 1.4 times the measured Seebeck coefficients, and typically 0.8 times. It gave 1.2 to 6 times four measured power factors. Whether a crystal with so wide a gap can be doped that far isn't calculated. With a third as many wavevectors the power factor is 31% higher, so it isn't converged. On that mesh the mobility changes the other way, so the difference comes from the model's fitted exponent or the density-of-states mass.", "With PBEsol's own bands (conductivity mass 0.88 mₑ) and electronic permittivity (6.2), the mobility would be about the same. With a third as many wavevectors for the carriers, the mobility is 7% lower."]}, "run_times": {"this_property": ["ABINIT, PBEsol search for band valleys with its ground state (2 atoms, bands with spin–orbit coupling): 2.1 min on 32 vCPUs (AMD EPYC).", "ABINIT, PBEsol DFPT electron–phonon coupling with its ground state and iterative Boltzmann mobilities (2 atoms, 4×4×4 q-mesh, k-meshes up to 50×50×50 near the band edge, bands with spin–orbit coupling): 11 min on 32 vCPUs (AMD EPYC)."]}}